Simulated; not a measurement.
{"formula": "Co2FeGe", "space_group": "Fm-3m", "property": "dilute substitutional solute", "of": {"solute": "As"}, "method": {"name": "r²SCAN supercell, relaxed in a fixed cell and corrected for its strain", "program": "dft", "known_error": "In pure non-magnetic metals, plain r²SCAN missed 22 measured heats of solution by 0.13 eV on average and up to 0.5, 32 changes of volume by 0.6 Å³ and up to 3.8, with transition metals' the worst, and 18 bindings with a vacancy by 0.07 eV and up to 0.2, and all three heats at saturation were 0.3 to 0.7 eV too high; no compound was checked; no magnet was checked in this functional."}, "notes": ["One atom of As took the place of one of Ge or Fe or Co in a ferromagnetic supercell of 64 atoms that repeats every 9.9 Å, and the atoms were relaxed in the fixed cell. Each of three unlike sites was calculated.", "The remaining notes are on the crystal's structure and ground state.", "r²SCAN can give a metal moments that are too large, or that the real one lacks, and can choose the wrong order."], "caution": "Some of these results are doubtful; see the notes after them.", "values": {"replaces": "Ge", "heat_of_solution_from_its_element_eV": 0.19, "chemical_potential_of_the_replaced_atom_for_that_heat_from_its_element_eV": -0.39, "heat_of_solution_at_saturation_eV": 0.61, "change_of_volume_Å3_per_solute_atom": 1.7}, "structure": {"cell": {"a": 5.703}, "sites": [["Co", "8c", 0.25, 0.25, 0.25], ["Fe", "4a", 0, 0, 0], ["Ge", "4b", 0.5, 0.5, 0.5]], "relaxed_in": "r²SCAN", "starting_structure": "a calculated one from the Materials Project"}, "ground_state": {"method": "r²SCAN", "program": "dft", "energy_above_hull_meV_per_atom": 0, "magnetic_order": "ferromagnetic"}, "notes_on_the_results": {"notes": ["Its heat of solution on Ge is 0.19 eV, counted from black As (space group Cmce, not its usual form). That is for the growth of the host that favours the solute most, with a chemical potential, counted from the element at 0 K, of −0.39 eV for Ge, in equilibrium with elemental Co and solid Fe₂Co₃Ge from Alexandria. The heat would be 1.22 eV on Fe and 3.19 eV on Co, in the growth that favours each. So those differences needn't be site preferences. The As prefers the site of Ge to that of Fe by 1.21 eV where the host is grown poorest in Ge, the site of Ge to that of Fe by 0.85 eV where it is poorest in Fe, and the site of Ge to that of Fe by 1.15 eV where it is poorest in Co. At saturation the heat on Ge is 0.61 eV, with chemical potentials, counted from the elements at 0 K, of −0.42 eV for As and −0.39 eV for Ge, in equilibrium with elemental Co, solid Fe₂Co₃Ge from Alexandria and solid CoAs₂ from the Materials Project. That heat depends on how stable solid Fe₂Co₃Ge really is, for which only a predicted structure was used. The higher the heat at saturation, the less dissolves.", "With the As on Ge, relaxing moves the nearest atoms: 8 Co by 0.01 Å inwards; 6 Fe by 0.02 Å outwards. The As stays on the site, and as nearest neighbours has 8 Co at 2.46 Å and 6 Fe at 2.87 Å. By the cell's stress and the host's bulk modulus, each atom of As would swell the crystal by 1.7 Å³, or 15% of a mean atom's volume. The As has next to no moment. It changes the crystal's net moment by +0.99 μB.", "On Fe the As would change the volume by +4.3 Å³, and has 8 Co at 2.46 Å and 6 Ge at 2.93 Å. On Co it would change the volume by +9.9 Å³, and has 4 Fe at 2.34 to 2.52 Å, 4 Ge at 2.60 to 2.81 Å and 6 Co at 2.68 to 3.08 Å.", "No site between the atoms was calculated. Each cell was relaxed again after the As had been pushed 0.3 Å off its place, so that no symmetry could hold it. That lowered the cell's energy by 0.05 eV for the lone As on Co, and the results above are for that form. A lower form may still have been missed. Zero-point motion and the entropy of vibrations are left out."]}, "run_times": {"this_property": ["Choice of a supercell: 4 s on 16 vCPUs (AMD EPYC).", "r²SCAN single point (4 atoms, 3,456 k-points, spin-polarised): 11 s on 4 vCPUs (AMD EPYC).", "r²SCAN single point, 2 runs (4 atoms, 3,456 k-points, spin-polarised): 10 s each on 4 vCPUs (AMD EPYC).", "r²SCAN single point, 3 runs (64 atoms, 6×6×6 k-mesh, spin-polarised): 77 s to 3.4 min each on 16 vCPUs (AMD EPYC), summing to 6.1 min.", "r²SCAN single point (64 atoms, 6×6×6 k-mesh, spin-polarised): 14 min on 32 vCPUs (Intel Xeon).", "r²SCAN relaxation in a fixed cell, 10 runs (64 atoms, 3×3×3 k-mesh, spin-polarised): from 25 s (2 steps) to 5.9 min (6 steps) on 16 vCPUs (AMD EPYC), summing to 23 min.", "Together these used 16 vCPU-hours.", "Its runs, timed or not, include those on the perfect crystal, but not any shared ones behind its elements' energies and its competing phases."]}}